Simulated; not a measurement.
{"formula": "Sr3PdGa3Ge2", "space_group": "P-62m", "property": "plasma frequency and Fermi velocity", "method": {"name": "r²SCAN", "program": "The DFT code and BoltzTraP2 26.3.1", "known_error": "In our tests on 28 metals, its plasma frequencies missed the measured ones by 13% in the median and were mostly too high, most of all in the magnets Fe and FeSn, at 1.7 and 2.6 times the measured."}, "notes": ["BoltzTraP2 interpolated the bands from 96 irreducible k-points. The sums over the Fermi surface are at 300 K, without spin–orbit coupling. The plasma frequency is Drude's, unscreened. All electrons are taken to have one mean free path λ, which isn't calculated. Correlations that make electrons heavier are left out."], "values": {"plasma_frequency_eV": 3.47, "rms_fermi_velocity_1e5_m_per_s": 4.99, "resistivity_times_mean_free_path_1e-16_ohm_m2": 22.7, "lowest_plasma_frequency_eV": 3.13, "highest_plasma_frequency_eV": 3.62, "resistivity_times_mean_free_path_along_best_axis_1e-16_ohm_m2": 21.1, "resistivity_times_mean_free_path_along_worst_axis_1e-16_ohm_m2": 27.0}, "structure": {"cell": {"a": 7.229, "c": 4.582}, "sites": [["Sr", "3f", 0.4194, 0, 0], ["Pd", "1a", 0, 0, 0], ["Ga", "3g", 0.7742, 0, 0.5], ["Ge", "2d", "1/3", "2/3", 0.5]], "relaxed_in": "r²SCAN", "starting_structure": "a calculated one from the Alexandria database"}, "ground_state": {"method": "r²SCAN", "program": "dft", "energy_above_hull_meV_per_atom": 129, "magnetic_order": "none"}, "notes_on_the_results": {"notes": ["The plasma frequency is 3.62 eV in the ab plane and 3.13 along c, with a root mean square of 3.47. On their own k-mesh, these sums have 0.43 states per eV and atom at the Fermi level.", "The resistivity times λ is 21.1 × 10⁻¹⁶ Ω m² in the ab plane and 27.0 along c, with a harmonic mean of 22.7."]}, "run_times": {"this_property": ["r²SCAN single point with band energies (9 atoms, 324 k-points, bands at 48 k-points): 33 s on 4 vCPUs (Intel Xeon).", "r²SCAN single point with band energies, 2 runs (9 atoms, 324 k-points): 9 s (bands at 96 k-points) and 19 s (bands at 320 k-points) on 16 vCPUs (AMD EPYC).", "BoltzTraP2, band interpolation and Boltzmann transport, 2 runs (9 atoms): 6 s (4 bands, 48 irreducible k-points) and 6 s (5 bands, 96 irreducible k-points) on 4 vCPUs (AMD EPYC).", "Together these used 10 vCPU-minutes."]}}